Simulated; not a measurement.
{"formula": "YCl3", "space_group": "C2/m", "property": "one free layer's structure and bands, and the energy to peel it off the crystal", "method": {"name": "r²SCAN+rVV10, with HSE06 for the gap that is marked so", "program": "dft", "known_error": "In our tests its exfoliation energies lay within the wide scatter of measurements for three crystals and 35% under the one measurement for a fourth, the gaps of 11 monolayers were on average a fifth narrower than tunnelling spectra give on a substrate (which itself narrows them), and the ionisation energies of three dichalcogenides were within 0.15 eV of the usual values on a substrate, so that with the narrow gaps their affinities came out 0.4 to 0.6 eV too large, while wide-gap BN's ionisation energy was 1.5 eV too small. Those tests were all without HSE06."}, "notes": ["The layer's values leave out spin–orbit coupling.", "The shortest contact between the crystal's layers is Cl–Cl.", "The layer was relaxed with about 14 Å of vacuum between its images, keeping its symmetry, and wasn't tested for distortions or unstable vibrations. Its cell is converged to about 0.3% by its stress, with any steps made between relaxations in fixed cells.", "The space group and the ground state are the bulk crystal's, as are the sizes of the errors in the later notes, though their warnings about the method hold for the layer too.", "The remaining notes are on the crystal's structure and ground state.", "A real form can lie above another if it is made at high pressure or temperature. DFT can also misrank two forms, as r²SCAN puts rutile above anatase, and hcp Co above bcc.", "The gap of a halide in r²SCAN+rVV10 is typically 25 to 35% too narrow, by our tests."], "caution": "Some of these results are doubtful; see the notes after them.", "values": {"exfoliation_energy_meV_per_Å2": 9.3, "exfoliation_energy_meV_per_atom": 47, "layer_band_gap_eV": 5.55, "layer_gap_is_direct": true, "layer_valence_top_at": "M", "layer_conduction_bottom_at": "M", "layer_band_gap_hse06_eV": 6.46, "layer_ionisation_energy_eV": 8.74, "layer_electron_affinity_eV": 3.19, "layer_magnetic_order": "none", "layer_thickness_between_outermost_nuclei_Å": 2.96, "layer_strain_when_freed_percent": {"least": -0.1, "greatest": 0.4}, "layer_spacing_in_the_crystal_Å": 5.91, "shortest_contact_between_layers_Å": 3.69}, "structure": {"free_layer": {"layer_group_in_its_standard_setting": "p-31m", "cell": {"a": 6.852, "b": 6.852, "gamma": 120.0}, "columns": ["element", "x", "y", "height_Å"], "atoms": [["Y", 0.3333, 0.6667, 0.0], ["Y", 0.6667, 0.3333, 0.0], ["Cl", 0.0, 0.6366, -1.481], ["Cl", 0.3634, 0.3634, -1.481], ["Cl", 0.6366, 0.0, -1.481], ["Cl", 0.0, 0.3634, 1.481], ["Cl", 0.3634, 0.0, 1.481], ["Cl", 0.6366, 0.6366, 1.481]], "relaxed_in": "r²SCAN+rVV10"}, "bulk_crystal": {"cell": {"a": 6.855, "b": 11.826, "c": 6.332, "beta": 110.98}, "sites": [["Y", "4g", 0, 0.1663, 0], ["Cl", "4i", 0.22, 0, 0.2527], ["Cl", "8j", 0.2408, 0.178, 0.755]], "relaxed_in": "r²SCAN+rVV10", "starting_structure": "a measured one from the Crystallography Open Database"}}, "ground_state": {"method": "r²SCAN+rVV10", "program": "dft", "energy_above_hull_meV_per_atom": 29, "magnetic_order": "none"}, "notes_on_the_results": {"notes": ["Where the edges lie is less sure than the gap, since other valleys may come close.", "In HSE06, by the DFT code, at the same positions and without spin–orbit coupling, the layer's gap is 6.46 eV, direct or nearly so. The crystal's gap in HSE06 is 5.91 eV.", "The remaining notes are on the crystal's structure and ground state.", "The crystal lies 29 meV per atom above another structure of this formula, one from our own calculations in space group Cmcm."]}, "run_times": {"this_property": ["r²SCAN+rVV10 single point, 11 runs (8 atoms): from 7 s to 10 s (both of those: 80 k-points) on 4 vCPUs (AMD EPYC), summing to 98 s.", "r²SCAN+rVV10 relaxation in a fixed cell, 6 runs (8 atoms, 16 k-points, cell with vacuum): from 5 s to 8 s (both of those: 4 steps) on 16 vCPUs (AMD EPYC), summing to 36 s.", "r²SCAN+rVV10 single point with band energies (8 atoms, 16 k-points, bands at 28 k-points, cell with vacuum): 8 s on 16 vCPUs (AMD EPYC).", "r²SCAN+rVV10 single point with band energies (8 atoms, 16 k-points, bands at 25 k-points, cell with vacuum): 18 s on 4 vCPUs (AMD EPYC).", "HSE06 single point with band energies, 2 runs (8 atoms): 11 s (3×3×3 k-mesh, bands at 5 k-points) and 13 s (12 k-points, bands at 2 k-points, cell with vacuum) on 16 vCPUs (AMD EPYC).", "Together these used 26 vCPU-minutes."]}}